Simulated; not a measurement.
{"material": "ZrO2 with Al on 6.25% of the cation sites, Gd on 6.25% of the cation sites and compensating vacancies on 3.12% of the O sites, stress-free", "series": ["ZrO2 with 2 X on cation sites, 2 Gd on cation sites and 2 anion vacancies, in a cell of 32 formula units, stress-free: the element X changes", "ZrO2 with 2 Al on cation sites, 2 X on cation sites and 2 anion vacancies, in a cell of 32 formula units, stress-free: the element X changes", "Fluorite oxides with 2 Al on cation sites, 2 Gd on cation sites and 2 anion vacancies, in a cell of 32 formula units, stress-free: the host changes", "ZrO2 with n Al on cation sites, n Gd on cation sites and n anion vacancies, in a cell of 32 formula units, stress-free: the number n changes"], "method": "Plane-wave PAW DFT in our DFT code, with static nuclei, in a neutral periodic cell of 32 formula units, Zr28Al2Gd2O62. Structures were searched with the learned potential PET-MAD, which also proposed the steps, and relaxed on r²SCAN+rVV10's forces at the k-point (¼, ¼, ¼). Values in r²SCAN, PBEsol and LDA are each relaxed again in that functional, on its own lattice, and HSE06's are single points on the r²SCAN+rVV10 structures. Energies, gaps and charges are taken on four k-points that include Γ, after a search for lower electronic states, which also tries spin in the main method, and in the others if the gap is narrow. A gap is between the last filled and the first empty level there, a defect's included. The smooth cutoff is centred at 570 eV, or 510 eV in HSE06. The cell's edges are free and its angles held. The polar phase's long axis is a, its polar and spacer layers alternate along b, and its polar axis is c. Space groups are those of the pure oxides. The starting state was tested for a plateau by relaxing its atoms further, towards 0.001 eV/Å, and then its cell if they moved, and any fall of over 0.5 meV per formula unit was kept. The reversed states and any minimum on a route weren't tested so. The cations are in one fixed quasi-random arrangement. The 4f shell of Gd is held in the core. Coordinations are Hoppe's effective ones, with their weighted bond lengths. The dopants' and vacancies' sites aren't searched again in the reversed state, so it can differ in energy. Uniform reversal is a climbing elastic band on which the rows of anions along c are held in step, as is the ions' net shift along a and b. The atoms are otherwise free. A barrier is its top over the starting state. That top wasn't tested for a second unstable direction, so a lower way may lie beside it. The polarisation is half the charge that a reversal moves along c, by Berry phases. Those phases, and the images' and the reversed state's energies, are at (¼, ¼, ¼). The steepest slope is the field along c at which the band's own path would run downhill throughout. Nothing is relaxed in a field, so it only estimates the intrinsic coercive field. Real films switch by nuclei and moving walls, at lower fields.", "known_errors": ["The checks against measurements give mean differences, for r²SCAN+rVV10 unless another method is named. Our marks were set beforehand. A value's is in brackets, and changes between compositions or stresses have to be within 50% of their size, with 80% going the right way.", "The polarisation by the tetragonal route, against spontaneous ones inferred from Y-doped HfO2 films: 12% off on 3 values (mark 20%). This met our marks.", "That polarisation, against √3 times the remanent one of (111) HfO2 films with Ce, Y or Zr: 2.1 times as large on 5 values (mark 20%); the changes are 46% off; 2 of 2 go the right way. This missed our marks. A remanent value counts only the part of a film that is polar and switches.", "The steepest slope of a uniform reversal's energy against its polarisation, on the route where it's least, against the coercive fields along c of (111) HfO2 films with Ce, Y or Zr: 7.7 times as large on 5 values (mark 50%). This missed our marks. Films switch by nuclei and moving walls.", "Barriers have no measured values. Other dopants weren't checked, nor the effects of vacancies or strain.", "VASP's r²SCAN+rVV10 differs by 4% on 22 barriers (of 74 meV per formula unit on average).", "In undoped crystals, on 24 barriers (of 106 meV per formula unit on average), the differences from the RPA are 5% for r²SCAN+rVV10, 7% for r²SCAN, 5% for PBEsol, 9% for LDA and 12% for HSE06.", "The free path is searched twice, the second time harder, and the lower sound one is kept. ", "Our DFT code warns that the Berry phases' mesh is coarse, but 2×2×4 k-points changed 15 polarisations by 0.3% at most.", "Another quasi-random arrangement of the dopants changed 48 uniform barriers by 11% on average, and 37 meV per formula unit at most."], "doubts": ["Some of these results are doubtful; see the notes after them."], "starting_state": {"r²SCAN+rVV10": {"a_b_c_A": [5.284, 5.075, 5.093], "volume_per_cation_site_A3": 34.15, "by_element": {"Al": {"coordination": 5.3, "bond_A": 1.918, "bader_charge_e": 2.58}, "Zr": {"coordination": 6.4, "bond_A": 2.133, "bader_charge_e": 2.68}, "Gd": {"coordination": 6.2, "bond_A": 2.283, "bader_charge_e": 2.19}, "O": {"coordination": 3.2, "bond_A": 2.12, "bader_charge_e": -1.36}}, "mean_anion_shifts_from_fluorite_A": {"tetragonal_along_a": 0.366, "polar_along_c": 0.233, "antipolar_along_c": 0.266}}, "gap_eV": {"r²SCAN+rVV10": 3.8, "HSE06": 4.9}}, "uniform_reversal": {"by the tetragonal structure": {"motion": "The threefold oxygens go back through their fluorite sites, and the same layers end polar.", "no_band_to_a_reversed_state": "In r²SCAN+rVV10 the reversed state relaxed to a structure nearer to the tetragonal phase. It ended 0.34 Å rms from the pure tetragonal phase, with 4 atoms over 0.7 Å from its sites, and 15% of the way to the polar phase.", "r²SCAN+rVV10": {"tetragonal_minimum": "a distorted one, in which only 57% of the Hf and Zr that could have eight bonds keep them", "anions'_mean_travel_against_the_cations_A": 0.258, "effective_charge_of_an_anion_over_that_travel_e": -1.92, "images": {"charge_switched_uC_per_cm2": [0.0, 5.9, 11.5, 21.6, 29.1, 36.9, 45.0], "energy_meV_per_formula_unit": [0.0, 7.6, 14.6, -1.2, -23.2, -46.2, -56.7], "largest_force_left_eV_per_A": 0.06}}, "top": {"r²SCAN+rVV10": {"a_b_c_A": [5.267, 5.098, 5.1], "volume_per_cation_site_A3": 34.23, "by_element": {"Al": {"coordination": 4.4, "bond_A": 1.862, "bader_charge_e": 2.58}, "Zr": {"coordination": 6.2, "bond_A": 2.128, "bader_charge_e": 2.68}, "Gd": {"coordination": 6.4, "bond_A": 2.289, "bader_charge_e": 2.19}, "O": {"coordination": 3.1, "bond_A": 2.112, "bader_charge_e": -1.37}}, "mean_anion_shifts_from_fluorite_A": {"tetragonal_along_a": 0.342, "polar_along_c": 0.161, "antipolar_along_c": 0.187}}, "gap_eV": {"r²SCAN+rVV10": 3.9, "HSE06": 5.02}}}, "with the layers changing roles": {"motion": "The spacer layers turn polar as the polar ones turn into spacers. Halfway is the Pbcn structure, or the tetragonal one where the antipolar shift vanishes.", "no_band_to_a_reversed_state": "In r²SCAN+rVV10 the reversed state relaxed to a structure nearer to the tetragonal phase. It ended 0.34 Å rms from the pure tetragonal phase, with 4 atoms over 0.7 Å from its sites, and 15% of the way to the polar phase."}, "across the cation planes": {"motion": "The threefold oxygens go on through a plane of cations, by the Pbcm structure. That moves charge the opposite way to the other two routes.", "no_band_to_a_reversed_state": "In r²SCAN+rVV10 the reversed state relaxed to a structure nearer to the tetragonal phase. It ended 0.36 Å rms from the pure tetragonal phase, with 4 atoms over 0.7 Å from its sites, and 20% of the way to the polar phase."}}, "notes_on_the_results": {"doubts": ["Of two searches for the stress-free polar phase, before any neutral vacancy was added, the less distorted cell was kept, which lay 14% of the way to another phase or variant. The other, at 27%, was 7 meV per formula unit lower in r²SCAN+rVV10."]}, "run_times": ["tighter r²SCAN+rVV10 relaxations of the phases in our DFT code, 11 runs (94 atoms): 43 to 222 s each on 8 vCPUs (AMD EPYC, AMD EPYC 9755, Intel Xeon).", "one route's r²SCAN+rVV10 relaxations and elastic bands in our DFT code, with starts and steps from PET-MAD, 3 runs (94 atoms): 602 to 2,465 s each on 8 vCPUs (AMD EPYC, Intel Xeon).", "r²SCAN+rVV10 single points in our DFT code, with a search for lower electronic states and Bader charges (94 atoms): 2,256 s on 8 vCPUs (Intel Xeon).", "the phases, bands and saddle relaxed again in r²SCAN, in our DFT code, with steps from PET-MAD (94 atoms): 269 s on 8 vCPUs (AMD EPYC).", "tighter r²SCAN relaxations of the phases in our DFT code (94 atoms): 184 s on 8 vCPUs (AMD EPYC).", "r²SCAN single points in our DFT code, with a search for lower electronic states (94 atoms): 828 s on 8 vCPUs (Intel Xeon).", "the phases, bands and saddle relaxed again in PBEsol, in our DFT code, with steps from PET-MAD (94 atoms): 204 s on 8 vCPUs (AMD EPYC).", "tighter PBEsol relaxations of the phases in our DFT code (94 atoms): 140 s on 8 vCPUs (AMD EPYC).", "PBEsol single points in our DFT code, with a search for lower electronic states (94 atoms): 174 s on 8 vCPUs (AMD EPYC).", "the phases, bands and saddle relaxed again in LDA, in our DFT code, with steps from PET-MAD (94 atoms): 149 s on 8 vCPUs (AMD EPYC).", "tighter LDA relaxations of the phases in our DFT code (94 atoms): 218 s on 8 vCPUs (Intel Xeon).", "LDA single points in our DFT code, with a search for lower electronic states (94 atoms): 184 s on 8 vCPUs (AMD EPYC).", "HSE06 single points in our DFT code, with a search for lower electronic states (94 atoms): 2,750 s on 16 vCPUs (Intel Xeon).", "r²SCAN+rVV10 single points in our DFT code, with a search for lower electronic states and Berry phases (94 atoms): 440 s on 8 vCPUs (AMD EPYC 9755).", "r²SCAN+rVV10 single points in our DFT code, with a search for lower electronic states (94 atoms): 164 s on 8 vCPUs (AMD EPYC)."]}